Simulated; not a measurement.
{"formula": "TiFeRhAl", "space_group": "F-43m", "property": "surface energy and band edges", "of": {"face": "(1 0 0)", "terminations": ["FeRh, with TiAl at 1.48 Å beneath it as cut", "TiAl, with FeRh at 1.48 Å beneath it as cut"]}, "method": {"name": "r²SCAN on a slab, with HSE06 for the band edges that are marked so", "program": "dft", "known_error": "In our tests on ten faces, ionisation energies were on average 0.4 eV off in HSE06 and 0.8 in r²SCAN, and up to 1.1 and 1.7 too low (MgO), and seven faces' affinities 0.3 and 0.4 eV off on average, and up to 0.9 and 1.2; the surface energy is untested."}, "notes": ["The slab has no spin, so any moment that Fe would take up at the face is left out.", "The band edges given are the crystal's own.", "The surface stress is rough: in our test on one face of a metal, it went from 0.8 to 1.9 N/m with the mesh and the thickness.", "The cut breaks 11.4 Fe–Al (2.57 Å), 11.4 Fe–Rh (2.96 Å), 11.4 Rh–Al (2.57 Å), 11.4 Ti–Al (2.96 Å), 11.4 Ti–Fe (2.57 Å) and 11.4 Ti–Rh (2.57 Å) bonds per nm², for the two new faces together.", "The slab's two sides differ, so its energy and stress are their means, and any pair of numbers is in the order of the terminations.", "The slab is bare and stoichiometric. A learned potential (PET-OMat) chose its cut and starting positions, from which r²SCAN relaxed it, with its middle held. A reconstruction may have been missed.", "The remaining notes are on the crystal's structure and ground state.", "In an intermetallic compound, boride, carbide or silicide of a transition metal, the gap in r²SCAN can be too wide as well as too narrow."], "caution": "Some of these results are doubtful; see the notes after them.", "structure": {"cell": {"a": 5.924}, "sites": [["Ti", "4a", 0, 0, 0], ["Fe", "4c", 0.25, 0.25, 0.25], ["Rh", "4d", 0.75, 0.75, 0.75], ["Al", "4b", 0.5, 0.5, 0.5]], "relaxed_in": "r²SCAN", "starting_structure": "a calculated one from the Open Quantum Materials Database", "slab": {"atoms": 28, "thickness_A": 20.7, "surface_cell": {"a": 4.19, "b": 4.19, "gamma": 90.0}}}, "values": {"mean_surface_energy_J_per_m2": 3.2, "ionisation_energy_eV": [3.98, 4.1], "electron_affinity_eV": [3.6, 3.72], "ionisation_energy_hse06_eV": [4.08, 4.47], "electron_affinity_hse06_eV": [2.79, 3.18], "work_function_eV": [3.96, 4.08], "mean_tensile_surface_stress_averaged_over_directions_N_per_m": 3.1, "outer_atoms_move_out_from_slab_middle_A": [{"Fe": -0.2, "Rh": -0.14}, {"Ti": 0.02, "Al": 0.02}]}, "ground_state": {"method": "r²SCAN", "program": "dft", "energy_above_hull_meV_per_atom": 0, "magnetic_order": "none"}, "notes_on_the_results": {"notes": ["The slab has no gap, because its faces have states of their own or charge passes between them. Moments or a larger reconstruction could open a gap and lower the energy.", "The band edges in HSE06 rest on its gap for the crystal, of 1.29 eV. In our tests on eight semiconductors of Ru or Ir, HSE06's gaps were 0.3 eV wider than measured on average, and r²SCAN's were the nearer in six.", "HSE06 was run on a mesh that is coarse for a slab with no gap, so its band edges are less sure.", "Another cut of this face gives 3.07 J/m²."]}, "run_times": {"this_property": ["The learned potential PET-OMat, first guess at the structure, which DFT may not use (4 atoms): 8 s on 4 vCPUs (AMD EPYC).", "The learned potential PET-OMat, screening and relaxations of candidate slabs, 3 runs (at most 128 atoms): from 27 s (1 face) to 66 s (7 faces) on 16 vCPUs (AMD EPYC), summing to 2.0 min.", "r²SCAN relaxation in a fixed cell, 12 runs (cell with vacuum): from 14 s (20 atoms, 36 k-points, 6 steps) to 74 s (40 atoms, 63 k-points, 5 steps) on 16 vCPUs (AMD EPYC), summing to 6.6 min.", "r²SCAN single point, 10 runs (cell with vacuum): from 18 s (20 atoms, 169 k-points) to 86 s (56 atoms, 100 k-points) on 16 vCPUs, summing to 7.7 min.", "r²SCAN single point, 12 runs: from 11 s (4 atoms, 490 k-points) to 76 s (4 atoms, 4,030 k-points) on 4 vCPUs (AMD EPYC), summing to 8.5 min.", "HSE06 single point with band energies (4 atoms, 7×7×7 k-mesh, bands at 3 k-points): 10 s on 16 vCPUs (AMD EPYC).", "r²SCAN single point with band energies (4 atoms, 7×7×7 k-mesh, bands at 1 k-point): 5 s on 4 vCPUs (AMD EPYC).", "r²SCAN single point with band energies (56 atoms, 100 k-points, bands at 28 k-points, cell with vacuum): 2.0 min on 16 vCPUs (AMD EPYC).", "HSE06 single point, 4 runs (cell with vacuum): from 45 s (20 atoms, 25 k-points) to 3.0 min (40 atoms, 16 k-points) on 16 vCPUs (AMD EPYC), summing to 6.0 min.", "Together these used 7.1 vCPU-hours.", "These runs were for 4 cuts of its faces together."]}}